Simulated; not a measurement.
{"title": "Cl* + H* → HCl(g), with one atom from each of two neighbouring top atoms that aren't dimerised (GeH–Cl and GeH–H) on otherwise H-covered Ge(001)-2×1, strained by +1.5% in its plane", "sort": "recombinative desorption", "process": "epitaxy on Ge from the vapour, or its doping, pretreatment or contamination", "equation": "Cl* + H* → HCl(g)", "surface": "H-covered Ge(001)-2×1, strained by +1.5% in its plane: rows of dimers, of which one in eight is opened into two units like those of the dihydride. Each dangling bond bears H, except at the reacting site. The site is two neighbouring top atoms that aren't dimerised (Ge and Ge), of which the first bears Cl and the second H. Each also has an outer H. In this step one atom leaves each of the two, so that they can dimerise. Both can instead leave one of them, which for H₂ on Si has a far lower barrier, so this needn't be the face's own. In the equation, * marks a group on the surface.", "series": [{"series": "recombinative desorption, as the strain changes (reaction: Cl* + H* → HCl(g); crystal: Ge; face: (001)-2×1; cover of the other sites: H; with one atom from each of two neighbouring top atoms that aren't dimerised (GeH–Cl and GeH–H))", "what_changes": "the strain", "here": "strained by +1.5% in its plane"}, {"series": "recombinative desorption, as the crystal changes (reaction: Cl* + H* → HCl(g); face: (001)-2×1; cover of the other sites: H; site: two neighbouring top atoms that aren't dimerised; strain: strained by +1.5% in its plane)", "what_changes": "the crystal", "here": "Ge, with one atom from each of two neighbouring top atoms that aren't dimerised (GeH–Cl and GeH–H)"}, {"series": "recombinative desorption, as the site changes (reaction: Cl* + H* → HCl(g); crystal: Ge; face: (001)-2×1; cover of the other sites: H; strain: strained by +1.5% in its plane)", "what_changes": "the site", "here": "with one atom from each of two neighbouring top atoms that aren't dimerised (GeH–Cl and GeH–H)"}, {"series": "recombinative desorption, as the reaction changes (crystal: Ge; face: (001)-2×1; cover of the other sites: H; site: two neighbouring top atoms that aren't dimerised; strain: strained by +1.5% in its plane)", "what_changes": "the reaction", "here": "Cl* + H* → HCl(g), with one atom from each of two neighbouring top atoms that aren't dimerised (GeH–Cl and GeH–H)"}], "method": {"slab": "The slab has 7 atomic layers, and was built, before its strain, at the bulk's r²SCAN+rVV10 lattice constants. Its lowest two layers are held, as is the underside's ending of H. The top's reconstruction and cover were chosen, and weren't tested against others. For this record DFT relaxed all but the 64 held atoms of the slab's 162 (Ge₁₁₂H₄₉Cl), in a periodic cell of 16.24 by 16.24 Å at 90° (2.64 nm²) that is 25 Å high.", "dft": "Plane-wave PAW DFT in our DFT code, with a cutoff of 510 eV (around which the plane waves fade out), the single k-point (0.25, 0.25), Gaussian smearing of 0.02 eV and a dipole correction. Each gas is one molecule in a box, at the same cutoff. Structures were converged on r²SCAN+rVV10's own forces, to 0.03 eV/Å unless a doubt says otherwise, by our optimiser, in which a learned potential only chooses the next point. Each energy is then a single point with a search for lower electronic states, magnetic ones included. The values in HSE06-D3(BJ), rev-vdW-DF2 and RPBE are such single points on r²SCAN+rVV10's structures, and not those methods' own minima or saddles. RPBE has no dispersion term, so can put a state that dispersion binds, as it does a large adsorbed molecule, far too high.", "search": "Paths were searched with the potential PET-MAD (PET-MAD-S 1.6, learned from r²SCAN without spin), with D3(BJ) added. From 1 choice of reacting atoms it relaxed 95 poses with the bonds half made, tried to climb from 1 of them to saddles, and drove the bonds from 10 other starts, and found 11 paths, repeats included. One of the lowest paths was then tried in DFT. Each saddle has a negative curvature in DFT, and was followed down on both sides. A lower path, or another reaction altogether, may exist.", "clusters": "A value “on a cluster” is the slab's in HSE06-D3(BJ), plus the named method's less HSE06-D3(BJ)'s on H15ClGe9, which is cut from each structure around the reacting atoms, with H on its 12 cut bonds. A gas is its own cluster. Those runs are our DFT code's, all-electron and scalar-relativistic, with the functionals in x2c-TZVPPall with added diffuse functions, and with no counterpoise correction. Whatever the cluster leaves out, such as most of a molecule's binding by dispersion, stays the hybrid's. As a test of the cut, the change from r²SCAN+rVV10 to HSE06-D3(BJ) in the barrier differs by 0.02 eV between cluster and slab, or 1% of that value.", "zero_point_terms": "They are harmonic, from the vibrations of 10 atoms at and around the reacting bonds, with all the others held. Each is for r²SCAN+rVV10's own states, and needn't suit a method whose value is between others."}, "known_errors": ["This sort of step missed our check against measurements. Against 6 measured barriers to the desorption of H₂ from Si, Ge and diamond, and of HCl and HBr from Ge, with zero-point terms added and the lowest of our mechanisms for each, r²SCAN+rVV10 was off by 0.33 eV on average (15% of their mean size), and too high in 4. On the same structures the error was 0.34 eV (15%) in HSE06-D3(BJ), 0.43 eV (19%) in rev-vdW-DF2, 0.49 eV (21%) in RPBE. Of 8 differences over 0.3 eV between those cases, r²SCAN+rVV10 had the right sign in 8, and was off by 0.63 eV (39%) on average. Most of the references rest on desorption peaks with an assumed prefactor, and are uncertain by about 15%. The largest misses, on diamond, are each for one mechanism. ", "In 94 random steps of this kind, a second search with two to four times the tries found a path more than 0.1 eV lower, or one with no barrier, in 6, where barriers averaged 1.0 eV. Six slower ones hadn't ended, and neither search can find a mechanism that wasn't among its routes.", "On our structures, mostly of non-metals, VASP's single points repeated 133 of r²SCAN+rVV10's barriers to 0.008 eV on average (1% of their mean size), and 159 reaction energies to 0.012 eV (1%). A finer k-mesh moved such values by under 0.01 eV on average (under 1%), and by 0.17 eV at most.", "Energies are electronic ones, extrapolated to no smearing, with no zero-point, thermal or entropy terms and no spin–orbit coupling. They hold for this slab and coverage, and the slab's size wasn't varied for this case."], "reacting_bonds": {"site_and_mechanism": "the two groups join and leave", "bonds_to_form": ["Cl162–H161"], "bonds_to_break": ["Ge12–H161"], "pairs_that_the_search_drew_together": ["Ge11–Ge12"], "bonds_free_to_break_or_stay": ["Ge11–Cl162"]}, "outcome": "One saddle was found on the path.", "values": [{"quantity": "barrier", "definition": "The energy of the saddle less that of the surface before the step.", "eV": {"r²SCAN+rVV10": 1.95, "HSE06-D3(BJ)": 2.01, "rev-vdW-DF2": 1.7, "RPBE": 1.7, "ωB97M-V on a cluster": 2.28}, "agreement": "The slab's 3 methods with dispersion span 0.31 eV, or 16% of r²SCAN+rVV10's value.", "zero_point_term_to_add_eV": {"r²SCAN+rVV10": -0.12}}, {"quantity": "reverse barrier", "definition": "The energy of the saddle less that of the path's end.", "eV": {"r²SCAN+rVV10": 1.52, "HSE06-D3(BJ)": 1.61, "rev-vdW-DF2": 1.32, "RPBE": 1.47, "ωB97M-V on a cluster": 1.81}, "agreement": "The slab's 3 methods with dispersion span 0.29 eV, or 19% of r²SCAN+rVV10's value.", "zero_point_term_to_add_eV": {"r²SCAN+rVV10": -0.09}}, {"quantity": "reaction energy", "definition": "The energy of the products apart less that of the surface before the step. It's negative where the step releases energy. The surface after was relaxed from this path's end, and may not be in its lowest form.", "eV": {"r²SCAN+rVV10": 0.59, "HSE06-D3(BJ)": 0.6, "rev-vdW-DF2": 0.51, "RPBE": 0.16, "ωB97M-V on a cluster": 0.62}, "agreement": "The slab's 3 methods with dispersion agree on the sign, and span 0.09 eV, or 15% of r²SCAN+rVV10's value. RPBE, without dispersion, has the same sign as r²SCAN+rVV10.", "zero_point_term_to_add_eV": {"r²SCAN+rVV10": -0.05}}, {"quantity": "reaction energy before anything leaves", "definition": "The energy of the path's end less that of the surface before the step.", "eV": {"r²SCAN+rVV10": 0.43, "HSE06-D3(BJ)": 0.41, "rev-vdW-DF2": 0.37, "RPBE": 0.23, "ωB97M-V on a cluster": 0.47}, "agreement": "The slab's 3 methods with dispersion agree on the sign, and span 0.06 eV, or 14% of r²SCAN+rVV10's value. RPBE, without dispersion, has the same sign as r²SCAN+rVV10.", "zero_point_term_to_add_eV": {"r²SCAN+rVV10": -0.03}}, {"quantity": "desorption energy of what leaves", "definition": "The energy of the products apart less that of the path's end. It includes the surface's relaxation afterwards, and no barrier to it was searched for.", "eV": {"r²SCAN+rVV10": 0.16, "HSE06-D3(BJ)": 0.19, "rev-vdW-DF2": 0.14, "RPBE": -0.07, "ωB97M-V on a cluster": 0.16}, "agreement": "The slab's 3 methods with dispersion agree on the sign, and span 0.05 eV, or 31% of r²SCAN+rVV10's value. RPBE, without dispersion, has the opposite sign to r²SCAN+rVV10.", "zero_point_term_to_add_eV": {"r²SCAN+rVV10": -0.03}}], "rate_constants": {"about": "log₁₀ of rates in s⁻¹ over one saddle at one site, by harmonic transition-state theory. Each takes its method's energies, and r²SCAN+rVV10's quantum vibrations of the atoms that the zero-point terms cover, with those under 50 cm⁻¹ raised to that. The spread is that of the methods with dispersion. It isn't the whole error, since tunnelling, other paths, anharmonic motion and the other atoms' entropy are left out. None is given where a barrier is too low for the theory, or from a molecule that the method binds by under 3kT. They haven't been checked against measurements, and aren't rates of growth or etching.", "tables": [{"of": "From the surface before the step over the saddle.", "rates": [{"celsius": 300, "log10_per_second": {"r²SCAN+rVV10": -3.2, "HSE06-D3(BJ)": -3.8, "rev-vdW-DF2": -1.0, "RPBE": -1.0, "ωB97M-V on a cluster": -6.1}, "spread_in_decades": 5.1}, {"celsius": 400, "log10_per_second": {"r²SCAN+rVV10": -0.8, "HSE06-D3(BJ)": -1.2, "rev-vdW-DF2": 1.1, "RPBE": 1.1, "ωB97M-V on a cluster": -3.2}, "spread_in_decades": 4.3}, {"celsius": 500, "log10_per_second": {"r²SCAN+rVV10": 1.0, "HSE06-D3(BJ)": 0.6, "rev-vdW-DF2": 2.7, "RPBE": 2.7, "ωB97M-V on a cluster": -1.1}, "spread_in_decades": 3.8}]}, {"of": "Backwards from the path's end over the saddle. The molecule can desorb instead, so this doesn't rank gases by how readily they react.", "rates": [{"celsius": 300, "log10_per_second": {"r²SCAN+rVV10": null, "HSE06-D3(BJ)": -1.2, "rev-vdW-DF2": null, "RPBE": null, "ωB97M-V on a cluster": null}}]}]}, "states": {"about": "All of these are r²SCAN+rVV10's, unless a key names another method. An atom's number is its place in the cell, and a bonded neighbour is any atom within about 1.3 times the sum of the covalent radii, which at a saddle can be a mere contact. Energies count from the surface before the step, with any arriving gas far away. An imaginary wavenumber is from DFT's curvature along a direction that the optimiser's model gave, so its size is a lower limit. Stiff vibrations are the harmonic ones above 1300 cm⁻¹, of the atoms around the reacting bonds alone. Bader's charges are left out where their basins were doubtful, and on a slab with covalent bonds between like atoms, where their signs can mislead. Löwdin's are on another scale, and are too positive by the electrons that their orbitals miss, as their mean shows. A slab's gap and edges are those of the whole thin slab at its k-points, surface states and underside included, so they aren't the material's own. Those points omit Γ, so they can overstate even the slab's gap, and serve only to compare states. Where a molecule has no bound empty level, its LUMO is a state of its box. The dipole is the whole cell's, and is positive where its positive end is on top.", "in_order": [{"state": "the surface before the step", "is": "a minimum", "energy_eV": 0.0, "lengths_Å": {"Cl162–H161": 2.73, "Ge12–H161": 1.53, "Ge11–Ge12": 4.49, "Ge11–Cl162": 2.19}, "stiff_vibrations_per_cm": [2024, 2060, 2133], "bonded_neighbours_Å": {"Ge11": "H145 1.55, Cl162 2.19, Ge23 2.46, Ge27 2.46", "Ge12": "H161 1.53, H146 1.54, Ge28 2.45, Ge24 2.45", "H161": "Ge12 1.53", "Cl162": "Ge11 2.19"}, "loewdin_charges_e": {"Ge11": 0.38, "Ge12": 0.17, "H161": -0.01, "Cl162": -0.27, "mean of all atoms": 0.03}, "gap_eV": {"r²SCAN+rVV10": 1.76, "HSE06-D3(BJ)": 2.15}, "band_edges_from_the_vacuum_eV": {"r²SCAN+rVV10": {"highest_filled": -5.32, "lowest_empty": -3.56}, "HSE06-D3(BJ)": {"highest_filled": -5.49, "lowest_empty": -3.34}}, "dipole_e_Å": -0.04}, {"state": "the path's start", "is": "a minimum", "energy_eV": 0.0, "lengths_Å": {"Cl162–H161": 2.74, "Ge12–H161": 1.53, "Ge11–Ge12": 4.5, "Ge11–Cl162": 2.19}}, {"state": "the saddle", "is": "a saddle", "energy_eV": 1.95, "lengths_Å": {"Cl162–H161": 1.45, "Ge12–H161": 1.96, "Ge11–Ge12": 3.37, "Ge11–Cl162": 2.84}, "angles_deg": {"Ge12–H161–Cl162": 171, "Ge11–Cl162–H161": 60}, "imaginary_wavenumber_per_cm": 390, "stiff_vibrations_per_cm": [1979, 2012], "bonded_neighbours_Å": {"Ge11": "H145 1.55, Ge27 2.44, Ge23 2.46", "Ge12": "H146 1.55, H161 1.96, Ge24 2.46, Ge28 2.46", "H161": "Cl162 1.45, Ge12 1.96", "Cl162": "H161 1.45"}, "loewdin_charges_e": {"Ge11": 0.31, "Ge12": -0.07, "H161": 0.15, "Cl162": -0.25, "mean of all atoms": 0.03}, "gap_eV": {"r²SCAN+rVV10": 1.13, "HSE06-D3(BJ)": 1.52}, "dipole_e_Å": -0.09}, {"state": "the path's end", "is": "a minimum", "energy_eV": 0.43, "lengths_Å": {"Cl162–H161": 1.29, "Ge12–H161": 2.88, "Ge11–Ge12": 2.51, "Ge11–Cl162": 4.06}, "stiff_vibrations_per_cm": [1966, 2061, 2796], "bonded_neighbours_Å": {"Ge11": "H145 1.54, Ge23 2.46, Ge27 2.47, Ge12 2.51", "Ge12": "H146 1.55, Ge24 2.46, Ge28 2.47, Ge11 2.51", "H161": "Cl162 1.29", "Cl162": "H161 1.29"}, "loewdin_charges_e": {"Ge11": 0.09, "Ge12": 0.08, "H161": 0.26, "Cl162": -0.19, "mean of all atoms": 0.03}, "gap_eV": {"r²SCAN+rVV10": 1.72, "HSE06-D3(BJ)": 2.1}, "dipole_e_Å": 0.02}, {"state": "the surface after the step", "is": "a minimum", "lengths_Å": {"Ge11–Ge12": 2.5}, "stiff_vibrations_per_cm": [2044, 2051], "bonded_neighbours_Å": {"Ge11": "H145 1.54, Ge23 2.46, Ge27 2.47, Ge12 2.50", "Ge12": "H146 1.54, Ge24 2.47, Ge28 2.47, Ge11 2.50"}, "loewdin_charges_e": {"Ge11": 0.09, "Ge12": 0.09, "mean of all atoms": 0.03}, "gap_eV": {"r²SCAN+rVV10": 1.72, "HSE06-D3(BJ)": 2.1}, "band_edges_from_the_vacuum_eV": {"r²SCAN+rVV10": {"highest_filled": -5.17, "lowest_empty": -3.46}, "HSE06-D3(BJ)": {"highest_filled": -5.34, "lowest_empty": -3.24}}, "dipole_e_Å": 0.16}, {"state": "the leaving gas", "is": "a molecule of HCl", "lengths_Å": {"Cl162–H161": 1.28}, "stiff_vibrations_per_cm": [2970], "bonded_neighbours_Å": {"H161": "Cl162 1.28", "Cl162": "H161 1.28"}, "loewdin_charges_e": {"H161": 0.28, "Cl162": -0.19, "mean of all atoms": 0.05}, "homo_lumo_gap_eV": {"r²SCAN+rVV10": 7.77, "HSE06-D3(BJ)": 8.29}}]}, "structures": {"about": "Positions in Å of the reacting groups and the atoms that hold them, with the vacuum along +z. The slab is periodic in its plane, so two bonded atoms may be printed a cell apart. The minima and saddles are r²SCAN+rVV10's.", "the path's start": "Ge11 7.81 8.12 15.26; Ge12 12.31 8.12 15.34; Ge23 8.20 6.05 13.99; Ge24 12.12 6.09 13.99; Ge27 8.19 10.19 13.99; Ge28 12.12 10.15 13.99; H145 6.30 8.12 15.59; H146 13.75 8.12 15.90; H161 11.35 8.12 16.52; Cl162 8.71 8.12 17.25", "the saddle": "Ge11 8.20 8.14 15.19; Ge12 11.56 8.10 15.38; Ge23 8.26 6.02 13.95; Ge24 12.07 6.12 14.02; Ge27 8.23 10.23 13.94; Ge28 12.07 10.10 14.03; H145 6.97 8.08 16.14; H146 12.66 8.08 16.48; H161 10.15 8.56 16.65; Cl162 9.24 9.05 17.68", "the path's end": "Ge11 8.89 8.11 15.22; Ge12 11.39 8.11 15.19; Ge23 8.25 6.09 13.98; Ge24 12.05 6.08 13.97; Ge27 8.25 10.16 14.00; Ge28 12.05 10.16 13.99; H145 8.39 8.10 16.68; H146 11.91 8.10 16.66; H161 10.93 9.21 17.81; Cl162 10.26 10.07 18.50"}, "run_times": ["relaxations with the learned potential PET-MAD and D3(BJ) (162 atoms): 30 s on 8 vCPUs (Intel Xeon).", "search for the step's paths with the learned potential PET-MAD and D3(BJ) (162 atoms): 996 s on 16 vCPUs (AMD EPYC).", "r²SCAN+rVV10 relaxation in our DFT code, with the learned potential PET-MAD choosing the steps, 2 runs (160 to 162 atoms): 104 to 140 s each on 16 vCPUs (AMD EPYC).", "r²SCAN+rVV10 single point in our DFT code, with a search for lower electronic states, 6 runs (160 to 162 atoms): 275 to 927 s each on 16 vCPUs (AMD EPYC, Intel Xeon 6975P-C).", "r²SCAN+rVV10 search for saddles and their ends in our DFT code, with the learned potential PET-MAD choosing the steps (162 atoms): 2,154 s on 16 vCPUs (AMD EPYC).", "r²SCAN+rVV10 relaxation of a molecule in our DFT code, with the learned potential PET-MAD choosing the steps (2 atoms): 26 s on 8 vCPUs (Intel Xeon).", "r²SCAN+rVV10 single point of a molecule in our DFT code, with a search for lower electronic states (2 atoms): 36 s on 8 vCPUs (Intel Xeon).", "rev-vdW-DF2 single point of a molecule in our DFT code, with a search for lower electronic states (2 atoms): 125 s on 8 vCPUs (Intel Xeon).", "RPBE single point of a molecule in our DFT code, with a search for lower electronic states (2 atoms): 56 s on 8 vCPUs (Intel Xeon).", "HSE06-D3(BJ) single point of a molecule in our DFT code, with a search for lower electronic states (2 atoms): 96 s on 8 vCPUs (Intel Xeon).", "rev-vdW-DF2 single point in our DFT code, with a search for lower electronic states (162 atoms): 169 s on 16 vCPUs (AMD EPYC).", "RPBE single point in our DFT code, with a search for lower electronic states (162 atoms): 191 s on 16 vCPUs (AMD EPYC).", "HSE06-D3(BJ) single point in our DFT code, with a search for lower electronic states (162 atoms): 35 s on one H200.", "rev-vdW-DF2 single points on 3 structures in our DFT code, with a search for lower electronic states (162 atoms): 3,613 s on 16 vCPUs (Intel Xeon).", "RPBE single points on 3 structures in our DFT code, with a search for lower electronic states (162 atoms): 753 s on 16 vCPUs (Intel Xeon 6975P-C).", "a run of our DFT code that needed more memory (160 atoms): 817 s on 16 vCPUs (AMD EPYC).", "HSE06-D3(BJ) single points on 3 structures in our DFT code, with a search for lower electronic states (162 atoms): 4,466 s on 32 vCPUs (AMD EPYC).", "r²SCAN+rVV10 force constants by finite differences in our DFT code, 4 runs (160 to 162 atoms): 1,834 to 7,768 s each on 16 vCPUs (Intel Xeon, Intel Xeon 6975P-C).", "r²SCAN+rVV10 force constants by finite differences in our DFT code (2 atoms): 291 s on 8 vCPUs (Intel Xeon).", "single points of a molecule or a capped cluster in HSE06-D3(BJ), ωB97M-V, r²SCAN+rVV10, in a triple-zeta basis, in our DFT code, 3 runs (25 atoms): 37 to 70 s each on 16 vCPUs (AMD EPYC, AMD EPYC 9755, Intel Xeon).", "single points of a molecule or a capped cluster in HSE06-D3(BJ), ωB97M-V, r²SCAN+rVV10, in a triple-zeta basis, in our DFT code, 2 runs (2 to 23 atoms): 4 to 81 s each on 8 vCPUs (AMD EPYC 9755)."]}